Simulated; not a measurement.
{"formula": "Ag3VSe4", "space_group": "P-43m", "property": "relaxed structure and formation energy", "method": {"name": "r²SCAN+rVV10", "program": "dft", "known_error": "On compounds with a large volume per atom in our tests, it missed measured formation enthalpies by 0.06 eV per atom and volumes by 1.7% on average. Its competing phases and elements may have used any of our builds. Put on one zero, their energies agreed within 0.13 meV per atom in nine of ten, but about one magnetic run in fifty ended in another state."}, "notes": ["A learned potential took the relaxation's first steps, and DFT finished it. No distortion of lower symmetry was looked for, except any that an order of spins or orbitals brings, so the crystal may be unstable against one.", "The hull is built from a list of measured and predicted phases of these elements, in the same method. Most of those were relaxed by a learned potential and then loosely by DFT, which in a few left the potential's cell as it was.", "In our tests the cohesive energies of 22 transition metals missed by 0.4 eV per atom on average, and a compound carries its elements' errors in proportion.", "The formation energy is relative to fcc Ag, bcc V and trigonal Se.", "Our list of phases has no other structure of this formula, so none was compared.", "r²SCAN+rVV10 puts Cu's and Ag's filled d levels too high, so such a compound's gap is typically 0.6 to 1.1 eV too narrow, and can close."], "values": {"formation_energy_eV_per_atom": -0.331, "energy_above_hull_meV_per_atom": 66, "cohesive_energy_eV_per_atom": 3.49, "band_gap_eV": 0.78, "gap_is_direct": false, "least_direct_gap_eV": 0.99, "density_g_per_cm3": 5.09, "volume_Å3_per_atom": 28.18, "magnetic_order": "none", "dimensions_of_bonding": 3, "is_polar": false, "nearest_neighbours_Å": {"V–Se": 2.39, "Ag–Se": 2.56}, "neighbours": {"Ag": "4 Se at 2.56 Å and 2 V at 3.04 Å [AgSe₄ tetrahedron, angles 99 to 115°]", "V": "4 Se at 2.39 Å and 6 Ag at 3.04 Å [VSe₄ tetrahedron]", "Se": "1 V at 2.39 Å and 3 Ag at 2.56 Å"}, "lowest_mixture_of_other_formulas": [{"formula": "Ag2Se", "space_group": "P2_12_12_1", "share_of_atoms": 0.45, "formation_energy_eV_per_atom": -0.125, "structure_is_from": "the Materials Project"}, {"formula": "V5Se8", "space_group": "C2/m", "share_of_atoms": 0.325, "formation_energy_eV_per_atom": -0.987, "structure_is_from": "the Materials Project"}, {"formula": "AgSe2", "space_group": "Pa-3", "share_of_atoms": 0.225, "formation_energy_eV_per_atom": -0.088, "structure_is_by_analogy": true}], "energy_above_that_mixture_meV_per_atom": 66}, "structure": {"cell": {"a": 6.086}, "sites": [["Ag", "3c", 0, 0.5, 0.5], ["V", "1b", 0.5, 0.5, 0.5], ["Se", "4e", 0.2734, 0.2734, 0.2734]], "relaxed_in": "r²SCAN+rVV10", "before_relaxation": {"source": "a calculated one, made by putting other elements into a structure from the Materials Project or the Crystallography Open Database and relaxing it with the learned potential PET-OMat", "space_group": "Cmm2", "cell": {"a": 8.714, "b": 8.895, "c": 6.217}, "sites": [["Ag", "2a", 0, 0, 0], ["Ag", "4c", 0.25, 0.25, 0.4951], ["V", "2a", 0, 0, 0.5], ["Se", "4d", 0.2243, 0, 0.2778], ["Se", "4e", 0, 0.2196, 0.722]]}}, "notes_on_the_results": {"notes": ["The crystal's relaxation began in space group Cmm2 with 8 atoms in the primitive cell, and ended within 0.03 Å of the higher symmetry of space group P-43m.", "Through its 4 Se, Ag shares edges with 2 V, and corners with 8 Ag (Ag–Se–Ag 114°). Through its 4 Se, V shares edges with 6 Ag.", "The relaxed crystal is itself among the listed phases, one built by analogy with a form of Cu₃VSe₄.", "No lower state came from starting with parallel spins.", "The band gap is indirect, from R to Γ. The least direct gap lies at M."]}, "run_times": {"relaxation_and_ground_state": ["r²SCAN+rVV10 single point, 4 runs (8 atoms): from 13 s (48 k-points, light settings) to 47 s (6×6×6 k-mesh) on 4 vCPUs (AMD EPYC), summing to 1.8 min.", "r²SCAN+rVV10 relaxation, 2 runs (8 atoms): 13 s (96 k-points, 7 steps) and 13 s (180 k-points, 2 steps) on 16 vCPUs (AMD EPYC).", "r²SCAN+rVV10 single point with band energies (8 atoms, 96 k-points, bands at 113 k-points): 17 s on 16 vCPUs (AMD EPYC).", "r²SCAN+rVV10 single point with band energies (8 atoms, 96 k-points, bands at 56 k-points): 30 s on 4 vCPUs (AMD EPYC).", "Together these used 20 vCPU-minutes."]}}